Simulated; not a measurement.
{"formula": "Ti3V3C", "space_group": "Fd-3m", "property": "Bader charges", "method": {"name": "r²SCAN, with Bader's analysis of the density", "program": "our DFT code", "known_error": "In our tests on over 100 crystals, our DFT code's and VASP's mean charges of an element differed by 0.01 e in the median, and by about 0.3 e at most, in perchlorates, where our DFT code's match a calculation with all the electrons."}, "notes": ["Sites are numbered by element in the order of the structure's list, and are given only where an element's atoms differ by 0.05 e or more.", "A Bader charge is not an oxidation state: in a salt it's usually smaller, and in an alloy it also counts how the atoms share the space.", "Our own script averages the atoms' charges, and gives any maximum of the density on a bond between two like atoms of a non-metal or metalloid to those atoms.", "Electrons between the atoms, as in an electride, count as an atom's unless the density has a maximum there.", "The remaining notes are on the crystal's structure and ground state.", "r²SCAN can give a metal moments that are too large, or that the real one lacks, and can choose the wrong order."], "structure": {"origin_choice": 2, "cell": {"a": 11.544}, "sites": [["Ti", "48f", 0.4395, 0.125, 0.125], ["V", "16c", 0, 0, 0], ["V", "32e", 0.2068, 0.2068, 0.2068], ["C", "16d", 0.5, 0.5, 0.5]], "relaxed_in": "r²SCAN", "starting_structure": "a calculated one from the Alexandria database"}, "values": {"mean_charges_e": {"Ti": 1.19, "V": -0.47, "C": -2.17}, "charges_of_unlike_sites_e": {"V1": -0.63, "V2": -0.39}, "mean_basin_volumes_Å3": {"Ti": 11.2, "V": 16.1, "C": 14.3}}, "ground_state": {"method": "r²SCAN", "program": "our DFT code", "energy_above_hull_meV_per_atom": 115, "magnetic_order": "ferromagnetic"}, "run_times": {"this_property": ["Our DFT code, r²SCAN single point with Bader charges (28 atoms, 6×6×6 k-mesh, spin-polarised): 81 s on 16 vCPUs (AMD EPYC)."]}}